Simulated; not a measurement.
{"material": "amorphous Ge₃₇S₅₀Se₁₃", "nominal_atomic_percent": {"Ge": 37.0, "S": 50.0, "Se": 13.0}, "how_its_cells_were_made": "A learned potential (a NEP) cooled 6 melts of about 100 atoms (starting temperature 1200 K) at 0.7 K/ps, under 0.3 GPa, and another, PET-MAD, annealed them. VASP, in r²SCAN+rVV10 without spin, then relaxed each glass's atoms and volume at 0 K. The melts were cooled under a load, which was chosen to bring six trial glasses near their measured densities. So fast a quench leaves more disorder than a real glass has, and the composition may really crystallise or unmix.", "cell": "Number 2 of 6. One cell's values scatter about the glass's.", "atoms_in_the_cell": {"Ge": 37, "S": 50, "Se": 13}, "structure": {"method": "A learned potential's quench, last relaxed in r²SCAN+rVV10 by our DFT code.", "cubic_cell_side_angstrom": 13.841, "positions_angstrom": {"Ge": [[1.71, 9.57, 3.23], [3.84, 7.62, 7.78], [8.48, 1.26, 9.58], [12.45, 5.25, 13.34], [9.93, 6.59, 1.65], [5.56, 10.08, 7.42], [13.2, 0.9, 9.78], [1.5, 3.05, 8.16], [3.66, 4.37, 8.45], [8.4, 4.59, 8.55], [12.52, 10.97, 9.99], [10.97, 11.74, 4.13], [9.92, 6.14, 5.78], [3.35, 7.92, 0.54], [11.8, 2.44, 8.27], [1.02, 8.24, 5.74], [3.7, 11.15, 12.83], [10.82, 13.55, 11.8], [8.83, 4.59, 2.61], [7.6, 13.66, 12.66], [8.06, 7.99, 9.65], [13.64, 0.64, 3.85], [1.8, 4.56, 12.7], [12.5, 8.43, 12.14], [5.17, 1.49, 7.94], [11.47, 3.29, 4.55], [6.39, 10.76, 10.75], [5.6, 12.48, 1.45], [9.45, 6.34, 12.1], [7.41, 11.13, 4.25], [5.6, 2.69, 2.4], [3.9, 5.01, 1.15], [5.06, 2.61, 5.8], [2.06, 12.76, 1.62], [2.19, 1.23, 6.58], [9.55, 8.59, 3.19], [11.74, 9.48, 6.74]], "S": [[12.11, 6.7, 1.21], [3.91, 12.82, 2.86], [7.05, 1.44, 11.22], [4.81, 2.86, 9.68], [1.32, 1.93, 10.1], [3.66, 6.3, 9.58], [3.12, 2.14, 4.8], [13.8, 9.26, 10.33], [5.95, 7.91, 7.01], [2.51, 6.68, 6.23], [0.63, 11.1, 2.03], [5.86, 0.38, 0.09], [2.48, 12.95, 13.3], [7.47, 12.64, 2.61], [13.79, 12.65, 9.19], [2.1, 10.16, 5.36], [7.35, 0.93, 7.71], [13.3, 8.04, 7.31], [10.79, 10.36, 8.54], [9.58, 0.35, 13.53], [7.76, 5.73, 10.67], [10.14, 2.79, 2.85], [10.18, 5.98, 7.94], [10.41, 4.47, 12.82], [7.99, 11.57, 12.08], [11.64, 13.66, 3.2], [13.59, 2.86, 4.12], [4.57, 4.72, 3.19], [3.53, 9.75, 8.37], [3.67, 8.84, 2.56], [7.38, 9.04, 3.47], [4.49, 11.9, 10.89], [6.38, 8.63, 11.19], [11.73, 5.52, 4.67], [13.41, 6.35, 11.68], [3.6, 13.74, 7.8], [12.44, 1.21, 11.84], [1.02, 0.83, 1.99], [7.07, 11.15, 8.65], [5.42, 10.6, 0.31], [8.7, 7.52, 0.02], [9.17, 11.83, 5.47], [3.46, 3.21, 13.83], [7.37, 3.84, 1.2], [9.94, 8.46, 5.58], [9.95, 3.04, 9.7], [13.8, 3.63, 0.05], [12.64, 10.98, 5.39], [10.42, 7.79, 10.76], [1.92, 6.2, 0.9]], "Se": [[7.95, 5.45, 4.72], [11.63, 11.38, 12.16], [5.45, 11.5, 5.51], [10.51, 2.02, 6.32], [10.71, 10.4, 2.22], [0.53, 13.51, 5.88], [6.86, 2.07, 4.49], [2.38, 9.2, 12.65], [5.08, 4.84, 6.6], [5.26, 6.66, 0.07], [0.15, 7.81, 3.6], [13.29, 4.27, 7.9], [9.93, 13.29, 9.59]]}}, "density": {"method": "The volume that VASP's r²SCAN+rVV10 gave after the learned potential's quench.", "known_error": "It was about 4% under the measured density in 32 chalcogenide glasses and films.", "g_per_cm3": 3.33}, "thermal_conductivity": {"method": "Calculated by the harmonic theory of Allen and Feldman, in r²SCAN+rVV10 without spin, by our plane-wave PAW DFT code. That relaxed the cell's atoms again at its volume, to 0.003 eV/Å, and found its force constants by perturbation theory, at 300 eV and Γ. They were interpolated to 4×4×4 wavevectors, with the long-ranged forces of the Born charges. A mode's diffusivity sums its couplings to the others by the heat flux, and we gave that sum's delta function a Gaussian's standard deviation of 0.57 meV, which is four spacings of the lower half of the modes. The modes have Bose–Einstein statistics, and the structure is frozen at every temperature. Anharmonicity, the long free paths of sound waves, any electrons' heat and a film's interfaces are left out.", "known_error": "It usually reads low, and it failed its check on changes. For about 35 chalcogenide glasses and films at room temperature, it gave a median of about 0.75 of the measured value, and 0.6 to 1.15 for eight in ten. Most bulk selenides read about 0.7, as did Ge₂Sb₂Te₅, the best-measured film, while one laboratory's films and two Te-rich glasses mostly read high. It followed the changes among bulk Ge–Ga–Se glasses, but among like tellurides it did worse than assuming none. Other temperatures are unchecked, and many such glasses soften or crystallise below 600 K.", "at_300_k_w_per_m_k": 0.218, "along_x_y_and_z_at_300_k_w_per_m_k": [0.244, 0.203, 0.207], "by_temperature_w_per_m_k": {"100 K": 0.177, "150 K": 0.197, "200 K": 0.208, "250 K": 0.214, "300 K": 0.218, "400 K": 0.222, "500 K": 0.224, "600 K": 0.225}}, "dielectric_response": {"method": "Perturbation theory in r²SCAN+rVV10 by our DFT code, on one shifted k-point, with the ions' part from the harmonic modes at Γ. One soft mode can dominate that part in a cell.", "known_error": "These weren't checked against measurements, and defect levels in a quenched cell's gap can inflate them. In 99 chalcogenide cells the electronic constant was a median 6% above that of a method in VASP, and the static one 9%.", "electronic_dielectric_constant": 5.75, "static_dielectric_constant": 8.46, "mean_born_charges_e": {"Ge": 2.43, "S": -1.51, "Se": -1.11}}, "run_times": ["r²SCAN+rVV10 relaxation, perturbation theory with a field and Allen–Feldman sums in our DFT code (100 atoms): 829 s on 16 vCPUs (AMD EPYC)."]}